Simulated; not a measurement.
{"material": "amorphous Sb₂₇Te₃₈Se₃₅", "family": "infrared chalcogenide glasses", "design": {"base": "Se", "second": "Sb", "second_percent": 27, "third": "Te", "third_percent": 38, "fourth": null, "fourth_percent": 0}, "nominal_atomic_percent": {"Sb": 27.0, "Se": 35.0, "Te": 38.0}, "method": "One cell of this glass, which learned potentials quenched from the melt and DFT then relaxed. One cell's values scatter about the glass's. The melts were cooled under a load, which was chosen to bring six trial glasses near their measured densities. So fast a quench leaves more disorder than a real glass has, and the composition may really crystallise or unmix. The cells were relaxed in r²SCAN+rVV10 at one k-point, without spin, first by VASP and then more tightly by our DFT code, which moved this cell's atoms by up to 1.31 Å. The density, the neighbours, the spectrum and HSE06's levels are our DFT code's, of the cells as it left them. The moduli, the formation energy and any dielectric constant are VASP's, of the cells as VASP had left them. A cell counts as relaxed if no force is over 0.15 eV/Å. A learned potential proposes how the ions follow a strain or a field, and directions in which it slides are pinned. That can leave one cell's modulus a fifth too high. The moduli are Voigt's averages, an upper bound. Neighbours are counted within 0.4 Å of the sum of their covalent radii but not across four-membered rings, and their means are over the atoms. The mean bond length averages each kind of bond's median. The formation energy is from the elements' crystals and molecules, whose runs had their own cutoff and k-meshes, with no correction. The electrons' responses are plain r²SCAN's. The spectrum is our DFT code's, of independent electrons on a 2×2×2 mesh, with the empty bands raised by HSE06's shift. Tauc's line is fitted where α is 100,000 to 400,000 per cm. The index is at 1550 nm, from that spectrum alone. The index leaves out the defects' absorption, below the Tauc gap or under 0.25 eV in r²SCAN. From that cut up to the foot of the range of Tauc's fit, or to 0.2 eV above the cut if that is higher, ε₂ is capped by a curve of Tauc's form, (1 − cut/E)², which is scaled to meet the spectrum there, so that ε₂ falls to zero with no step. That shape is a choice. The cut, and the share of ε₂ that the cap keeps, are the whole glass's. A nearly gapless cell's index can be a fifth from the others'. In plain r²SCAN this cell's gap is 0.72 eV at Γ, but 0.65 eV on the spectrum's mesh, so a gap at Γ overstates its band gap.", "check_against_measurements": {"summary": "Against measurements on chalcogenide films and glasses, this method's mean error, and its root-mean-square error in a change, were: density 3% low and 4% (32 cases, and 1 with no value); Young's modulus 14% low and 20% (32 cases); index 7% high and 11% (18 cases); dielectric constant κ 4% high and 24% (8 cases, and 2 with no value); Tauc gap 22% low and 29% (27 cases). Over amorphous materials of all sorts, they were 1% high and 2% for 50 bond lengths, and 1% high and 13% for 53 coordination numbers. Between like materials the Tauc gap did no better than predicting no change. There were too few cases to judge dielectric constant κ. No formation energy or thermal conductivity was compared. The check didn't have the cap on the spectrum, or our DFT code's relaxation, spectra and levels, so the errors with those are untested.", "properties": {"density": {"bar": "met", "least_change_taken_as_resolved": "10%"}, "Young's modulus": {"bar": "missed, with an error in a change of 20%, against a bar of 13% and 44% for predicting no change", "least_change_taken_as_resolved": "22%"}, "refractive index": {"bar": "missed, with an error in a change of 11%, against a bar of 3.5% and 22% for predicting no change", "least_change_taken_as_resolved": "13%"}, "mean bond length": {"bar": "missed, with an error in a change of 2.7% among films, against a bar of 2% and 22% for predicting no change", "least_change_taken_as_resolved": "4%"}, "mean coordination number": {"bar": "missed, with an error in a change of 13% (15% among films), against a bar of 10% and 69% for predicting no change", "least_change_taken_as_resolved": "17%"}}, "failed": {"Tauc gap, between like materials": "an error in a change of 29%, against a bar of 9% and 24% for predicting no change"}}, "atoms_in_the_cell": {"Sb": 28, "Se": 36, "Te": 39}, "density_g_per_cm3": 5.435, "youngs_modulus_gpa": null, "mean_coordination": 2.583, "mean_bond_length_angstrom": 2.72, "formation_energy_ev_per_atom": -0.055, "refractive_index": 3.922, "tauc_gap_ev": 0.862, "bulk_modulus_gpa": null, "shear_modulus_gpa": null, "hse06_gap_between_levels_at_gamma_ev": 1.005, "failures": ["It gave no response to a field. As VASP had left it, its gap in r²SCAN is under 0.25 eV, which is too narrow for a finite field."], "structure_from_the_learned_potential": {"cubic_cell_side_angstrom": 14.931, "positions_angstrom": {"Sb": [[1.093, 6.392, 12.436], [9.123, 1.186, 11.087], [9.408, 2.977, 14.394], [11.298, 12.776, 6.84], [12.468, 0.608, 0.218], [1.532, 10.385, 5.478], [1.356, 8.686, 1.267], [4.352, 14.746, 0.81], [7.716, 13.506, 1.842], [5.565, 3.291, 2.344], [11.716, 8.922, 7.47], [10.249, 11.076, 3.524], [12.689, 5.691, 14.672], [13.332, 6.877, 3.379], [1.483, 13.245, 8.019], [5.599, 8.306, 12.162], [0.247, 2.761, 4.535], [0.166, 14.475, 2.619], [14.808, 9.465, 10.609], [0.195, 6.64, 7.474], [9.747, 5.131, 8.758], [0.39, 3.038, 12.686], [4.737, 3.168, 13.546], [4.999, 6.737, 0.335], [4.833, 10.741, 0.782], [10.094, 4.704, 2.631], [3.758, 14.346, 4.545], [14.729, 3.027, 8.333]], "Se": [[13.967, 8.66, 6.19], [12.821, 4.533, 2.208], [14.4, 8.462, 12.972], [4.104, 11.147, 5.202], [3.235, 12.709, 2.049], [6.13, 5.367, 13.309], [0.108, 0.981, 0.442], [0.696, 1.305, 6.648], [7.383, 3.045, 11.405], [1.656, 7.649, 9.86], [0.529, 5.127, 14.761], [2.328, 1.089, 3.088], [6.999, 5.459, 2.24], [12.15, 2.784, 13.767], [0.944, 13.021, 5.469], [9.897, 5.771, 0.276], [6.256, 13.304, 14.605], [9.095, 11.415, 6.93], [6.69, 2.097, 0.323], [9.818, 2.221, 1.934], [12.464, 11.627, 4.797], [13.295, 0.996, 3.829], [2.635, 3.933, 11.659], [3.34, 8.073, 13.493], [13.782, 4.603, 5.984], [3.493, 3.974, 0.82], [10.723, 12.132, 1.271], [6.729, 8.673, 14.51], [9.362, 0.383, 13.484], [6.195, 0.044, 3.499], [10.326, 9.288, 14.015], [1.68, 10.719, 8.335], [14.08, 4.858, 11.291], [0.302, 10.312, 2.963], [3.793, 8.873, 2.33], [13.164, 8.051, 1.036]], "Te": [[12.724, 13.404, 13.246], [11.228, 7.77, 12.106], [9.364, 5.602, 11.659], [2.559, 4.291, 8.423], [2.814, 0.018, 13.332], [11.912, 1.489, 8.071], [5.175, 14.706, 11.811], [4.682, 1.762, 6.153], [8.688, 9.45, 10.676], [6.626, 11.111, 9.615], [1.163, 11.754, 11.724], [8.884, 7.546, 5.156], [10.341, 8.253, 2.878], [4.317, 13.482, 7.958], [1.253, 6.247, 3.053], [11.257, 3.164, 10.263], [12.522, 6.846, 9.188], [7.425, 3.298, 8.635], [3.23, 4.056, 5.712], [13.472, 11.921, 0.52], [4.324, 0.912, 9.426], [5.387, 6.121, 8.653], [13.056, 14.7, 10.14], [0.589, 0.995, 10.394], [8.036, 13.586, 10.054], [12.373, 11.247, 8.935], [5.822, 9.53, 6.268], [7.722, 7.556, 8.285], [7.745, 13.124, 5.484], [6.968, 10.933, 2.663], [6.26, 7.359, 4.304], [4.78, 11.005, 11.652], [3.889, 8.524, 8.219], [10.748, 3.585, 5.992], [1.346, 11.512, 14.45], [2.379, 7.323, 5.465], [7.981, 0.357, 7.331], [9.525, 11.307, 12.642], [8.081, 2.79, 5.688]]}}, "structure_relaxed_by_dft": {"cubic_cell_side_angstrom": 15.082, "positions_angstrom": {"Sb": [[1.147, 6.558, 12.348], [9.601, 0.88, 11.595], [9.617, 2.926, 14.981], [11.301, 13.12, 6.435], [12.546, 0.426, 15.015], [1.505, 10.52, 5.344], [1.222, 8.5, 1.468], [4.215, 14.951, 1.054], [7.543, 13.681, 1.936], [5.541, 3.542, 2.456], [11.741, 9.197, 7.211], [10.446, 11.573, 3.086], [12.933, 5.757, 0.095], [13.554, 6.452, 3.823], [1.209, 13.52, 7.943], [6.163, 8.456, 12.18], [0.3, 2.898, 4.756], [0.064, 14.807, 2.649], [14.737, 9.728, 10.705], [14.966, 6.787, 7.613], [9.22, 5.245, 10.072], [0.139, 3.26, 13.06], [4.671, 3.088, 13.897], [4.794, 6.848, 15.082], [4.964, 10.517, 0.852], [11.182, 3.959, 3.18], [3.331, 13.931, 4.461], [0.264, 3.161, 8.61]], "Se": [[14.027, 8.612, 5.959], [13.643, 4.169, 2.22], [14.774, 8.628, 13.089], [4.011, 11.3, 5.369], [2.959, 12.852, 2.055], [5.877, 5.288, 13.205], [15.066, 1.127, 0.446], [1.247, 1.564, 6.827], [7.43, 2.194, 12.049], [1.337, 7.97, 9.701], [0.672, 5.381, 14.755], [2.235, 1.073, 3.266], [6.845, 5.696, 1.794], [12.169, 2.814, 13.964], [0.77, 13.227, 5.338], [10.342, 5.475, 1.261], [6.067, 13.525, 14.882], [9.267, 11.45, 6.351], [6.725, 2.176, 0.645], [10.265, 1.765, 2.172], [12.61, 12.046, 4.462], [13.549, 1.138, 4.229], [2.55, 3.445, 12.108], [3.732, 8.5, 13.059], [13.679, 4.573, 5.953], [3.403, 3.94, 0.934], [11.179, 12.243, 0.746], [6.756, 8.649, 14.989], [9.554, 0.262, 14.076], [5.818, 15.052, 3.382], [10.573, 9.682, 13.648], [1.298, 10.968, 8.273], [14.246, 5.06, 11.38], [0.387, 10.489, 2.834], [3.848, 8.707, 2.385], [13.438, 7.983, 1.39]], "Te": [[13.216, 13.668, 12.912], [11.459, 7.411, 12.908], [9.143, 5.857, 12.866], [2.819, 4.469, 8.952], [2.259, 14.649, 13.598], [11.225, 2.092, 8.112], [4.599, 14.691, 12.053], [5.029, 2.068, 6.458], [9.515, 9.266, 9.839], [7.376, 11.164, 9.171], [1.651, 11.692, 11.082], [9.029, 7.433, 4.783], [10.567, 8.686, 2.868], [4.063, 13.639, 7.962], [1.305, 6.376, 3.42], [11.213, 3.254, 10.632], [12.393, 7.318, 9.145], [7.111, 3.348, 9.816], [3.779, 4.597, 6.349], [13.869, 12.071, 0.036], [4.131, 0.778, 9.632], [5.351, 6.957, 9.479], [12.931, 0.107, 9.86], [0.308, 1.144, 10.637], [8.785, 13.492, 9.814], [12.663, 11.663, 8.392], [5.989, 9.416, 6.292], [7.553, 7.445, 7.782], [7.47, 13.164, 5.611], [6.993, 11.045, 2.777], [6.374, 7.386, 3.806], [5.745, 11.114, 11.394], [3.847, 9.048, 8.2], [9.424, 3.983, 6.795], [1.69, 11.938, 13.975], [2.474, 7.585, 5.887], [8.024, 0.048, 7.53], [11.022, 10.988, 11.442], [7.582, 2.466, 5.372]]}}, "structure_as_vasp_had_left_it": {"cubic_cell_side_angstrom": 15.042, "positions_angstrom": {"Sb": [[1.169, 6.546, 12.47], [9.477, 0.934, 11.467], [9.561, 3.034, 14.615], [11.294, 13.033, 6.681], [12.562, 0.605, 0.138], [1.636, 10.488, 5.322], [1.409, 8.564, 1.397], [4.335, 14.82, 1.024], [7.707, 13.567, 1.956], [5.675, 3.509, 2.459], [11.743, 9.163, 7.236], [10.46, 11.343, 3.366], [12.806, 5.787, 14.956], [13.441, 6.792, 3.573], [1.119, 13.431, 7.942], [5.981, 8.259, 12.196], [0.068, 2.78, 4.585], [0.183, 14.636, 2.562], [14.6, 9.573, 10.751], [14.913, 6.675, 7.46], [9.596, 5.048, 8.928], [0.325, 3.277, 12.901], [4.804, 3.294, 13.803], [5.134, 6.902, 0.244], [4.873, 10.821, 0.8], [10.323, 4.706, 2.798], [3.593, 14.381, 4.701], [14.906, 3.062, 8.47]], "Se": [[14.059, 8.752, 6.099], [12.986, 4.45, 2.345], [14.657, 8.783, 13.21], [4.187, 11.186, 5.089], [3.2, 12.72, 2.082], [6.33, 5.361, 13.418], [0.093, 1.114, 0.43], [0.686, 1.375, 6.714], [7.451, 2.56, 11.63], [1.242, 7.763, 9.727], [0.645, 5.264, 14.813], [2.359, 1.095, 3.163], [7.152, 5.663, 2.169], [12.21, 2.863, 13.9], [0.999, 13.221, 5.318], [10.09, 5.847, 0.482], [6.24, 13.421, 14.826], [9.152, 11.524, 6.612], [6.677, 2.188, 0.472], [9.939, 2.256, 2.031], [12.599, 11.796, 4.753], [13.376, 0.931, 3.876], [2.634, 4.076, 11.93], [3.603, 8.172, 13.386], [13.607, 4.539, 5.928], [3.577, 4.154, 0.943], [11.203, 12.172, 1.067], [6.909, 8.789, 14.676], [9.508, 0.369, 13.968], [6.006, 0.059, 3.309], [10.571, 9.358, 13.949], [1.222, 10.871, 8.266], [14.162, 5.071, 11.412], [0.37, 10.34, 2.936], [3.891, 8.816, 2.324], [13.311, 8.063, 1.238]], "Te": [[13.08, 13.598, 13.214], [11.758, 7.553, 12.556], [9.624, 5.756, 11.898], [2.545, 4.338, 8.525], [2.46, 14.468, 13.469], [11.884, 1.527, 8.207], [4.857, 14.672, 11.999], [4.704, 1.693, 6.289], [8.938, 9.382, 10.651], [7.079, 11.165, 9.558], [1.434, 11.639, 11.038], [8.956, 7.685, 5.266], [10.476, 8.449, 3.074], [3.981, 13.382, 8.184], [1.264, 6.299, 3.19], [11.25, 3.26, 10.391], [12.315, 7.023, 8.939], [7.346, 3.146, 9.134], [3.349, 4.078, 5.887], [13.826, 12.068, 0.381], [4.277, 0.73, 9.516], [5.078, 6.533, 9.28], [13.095, 14.9, 10.248], [0.561, 1.098, 10.481], [8.573, 13.53, 10.18], [12.463, 11.514, 8.719], [5.716, 9.523, 6.438], [7.459, 7.609, 8.383], [7.567, 13.249, 5.487], [7.005, 10.961, 2.712], [6.407, 7.357, 4.201], [5.093, 10.871, 11.477], [3.552, 8.762, 8.284], [10.504, 3.535, 6.229], [1.715, 11.797, 13.951], [2.348, 7.423, 5.65], [8.026, 0.326, 7.33], [10.205, 11.337, 12.311], [7.932, 2.572, 5.647]]}}, "notes_on_the_results": {"why_null": "Values of youngs_modulus_gpa, bulk_modulus_gpa and shear_modulus_gpa that aren't known to be sound are left out."}, "run_times": ["melt and quench on a learned NEP in LAMMPS, and an anneal on PET-MAD-S 1.6, 6 runs (97 to 103 atoms): 1,283 to 1,475 s each on 4 vCPUs (AMD EPYC).", "r²SCAN+rVV10 relaxation in our DFT code, 6 runs (97 to 103 atoms): 69 to 425 s each on 8 vCPUs (AMD EPYC).", "r²SCAN optical spectrum and HSE06 levels in our DFT code, 6 runs (97 to 103 atoms): 115 to 325 s each on 16 vCPUs (AMD EPYC, Intel Xeon)."]}